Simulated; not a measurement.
{"formula": "GaAl2Sb3", "space_group": "Cc", "property": "infrared spectrum", "method": {"name": "r²SCAN+rVV10, from the harmonic vibrations at Γ and the Born charges, with the response to a field in r²SCAN", "program": "dft", "known_error": "In our tests of r²SCAN on 200 measured infrared and Raman lines of 41 crystals, half of the frequencies were within 1.6% and nine in ten within 7%, soft ones worst, but no intensity was compared with a measurement."}, "notes": ["By symmetry, the optical modes are 16A′ + 17A″, seen in both Raman and infrared spectra.", "Only a few kinds of bond are examined in naming a mode's motion, so it may also stretch others.", "The lines are at their harmonic, transverse frequencies. Stability away from Γ wasn't calculated. Intensities are areas, averaged over directions and for a mole of the formula as it's written. A relative one has the largest as 100. Brackets give the direction of the field that is absorbed. Only the main shares of the kinetic energy are given.", "The values leave out spin–orbit coupling.", "The remaining notes are on the crystal's structure and ground state.", "The gap in r²SCAN+rVV10 is typically 20 to 30% too narrow, by our tests.", "With spin–orbit coupling a gap in r²SCAN+rVV10 is usually too narrow, so it needn't be nearer the real one than the gap without."], "caution": "Some of these results are doubtful; see the notes after them.", "structure": {"cell": {"a": 7.518, "b": 13.024, "c": 7.519, "beta": 109.38}, "sites": [["Ga", "4a", 0, 0.0828, 0], ["Al", "4a", -0.0003, 0.2496, 0.5], ["Al", "4a", 0.0005, 0.4165, 1.0003], ["Sb", "4a", 0.1244, 0.0826, 0.3736], ["Sb", "4a", 0.1244, 0.2489, 0.8752], ["Sb", "4a", 0.1266, 0.4166, 0.3756]], "relaxed_in": "r²SCAN+rVV10", "starting_structure": "a calculated one from the Alexandria database"}, "values": {"infrared_active_lines": 33, "strongest_line_cm-1": 317, "its_intensity_km_per_mol": 297, "total_intensity_km_per_mol": 1056, "highest_polar_longitudinal_frequency_cm-1": 329, "lines": [{"frequency_cm-1": 48, "symmetry": "A″ (∥ b)", "relative_intensity": 0, "raman_active": true, "kinetic_energy": "Sb 72%, Ga 19%"}, {"frequency_cm-1": 49, "symmetry": "A′ (⊥ b)", "relative_intensity": 0, "raman_active": true, "kinetic_energy": "Sb 74%, Ga 17%"}, {"frequency_cm-1": 65, "symmetry": "A″ (∥ b)", "relative_intensity": 0, "raman_active": true, "kinetic_energy": "Sb 71%, Ga 20%"}, {"frequency_cm-1": 67, "symmetry": "A′ (⊥ b)", "relative_intensity": 0, "raman_active": true, "kinetic_energy": "Sb 78%"}, {"frequency_cm-1": 74, "symmetry": "A′ (⊥ b)", "relative_intensity": 0, "raman_active": true, "kinetic_energy": "Sb 72%, Ga 18%"}, {"frequency_cm-1": 78, "symmetry": "A″ (∥ b)", "relative_intensity": 0, "raman_active": true, "kinetic_energy": "Sb 78%"}, {"frequency_cm-1": 92, "symmetry": "A″ (∥ b)", "relative_intensity": 0, "raman_active": true, "kinetic_energy": "Sb 73%, Ga 15%"}, {"frequency_cm-1": 93, "symmetry": "A′ (⊥ b)", "relative_intensity": 0, "raman_active": true, "kinetic_energy": "Sb 75%"}, {"frequency_cm-1": 98, "symmetry": "A′ (⊥ b)", "relative_intensity": 0, "raman_active": true, "kinetic_energy": "Sb 76%"}, {"frequency_cm-1": 98, "symmetry": "A″ (∥ b)", "relative_intensity": 0, "raman_active": true, "kinetic_energy": "Sb 77%"}, {"frequency_cm-1": 139, "symmetry": "A′ (⊥ b)", "relative_intensity": 0, "raman_active": true, "kinetic_energy": "Sb 97%"}, {"frequency_cm-1": 140, "symmetry": "A″ (∥ b)", "relative_intensity": 0, "raman_active": true, "kinetic_energy": "Sb 98%"}, {"frequency_cm-1": 142, "symmetry": "A′ (⊥ b)", "relative_intensity": 0, "raman_active": true, "kinetic_energy": "Sb 98%"}, {"frequency_cm-1": 142, "symmetry": "A″ (∥ b)", "relative_intensity": 0, "raman_active": true, "kinetic_energy": "Sb 98%"}, {"frequency_cm-1": 154, "symmetry": "A″ (∥ b)", "relative_intensity": 0, "raman_active": true, "kinetic_energy": "Sb 97%"}, {"frequency_cm-1": 202, "symmetry": "A′ (⊥ b)", "relative_intensity": 3, "raman_active": true, "kinetic_energy": "Ga 69%, Sb 28%", "motion": "stretches Ga–Sb"}, {"frequency_cm-1": 203, "symmetry": "A″ (∥ b)", "relative_intensity": 4, "raman_active": true, "kinetic_energy": "Ga 73%, Sb 25%", "motion": "stretches Ga–Sb"}, {"frequency_cm-1": 205, "symmetry": "A′ (⊥ b)", "relative_intensity": 15, "raman_active": true, "kinetic_energy": "Ga 68%, Sb 29%", "motion": "stretches Ga–Sb"}, {"frequency_cm-1": 207, "symmetry": "A″ (∥ b)", "relative_intensity": 0, "raman_active": true, "kinetic_energy": "Ga 69%, Sb 29%", "motion": "stretches Ga–Sb"}, {"frequency_cm-1": 209, "symmetry": "A″ (∥ b)", "relative_intensity": 12, "raman_active": true, "kinetic_energy": "Ga 65%, Sb 34%", "motion": "stretches Ga–Sb"}, {"frequency_cm-1": 213, "symmetry": "A′ (⊥ b)", "relative_intensity": 16, "raman_active": true, "kinetic_energy": "Ga 60%, Sb 40%", "motion": "stretches Ga–Sb"}, {"frequency_cm-1": 297, "symmetry": "A″ (∥ b)", "relative_intensity": 1, "raman_active": true, "kinetic_energy": "Al 89%", "motion": "stretches Al–Sb"}, {"frequency_cm-1": 300, "symmetry": "A″ (∥ b)", "relative_intensity": 3, "raman_active": true, "kinetic_energy": "Al 86%", "motion": "stretches Al–Sb"}, {"frequency_cm-1": 301, "symmetry": "A′ (⊥ b)", "relative_intensity": 1, "raman_active": true, "kinetic_energy": "Al 87%", "motion": "stretches Al–Sb"}, {"frequency_cm-1": 303, "symmetry": "A′ (⊥ b)", "relative_intensity": 1, "raman_active": true, "kinetic_energy": "Al 88%", "motion": "stretches Al–Sb"}, {"frequency_cm-1": 304, "symmetry": "A″ (∥ b)", "relative_intensity": 0, "raman_active": true, "kinetic_energy": "Al 87%", "motion": "stretches Al–Sb"}, {"frequency_cm-1": 307, "symmetry": "A′ (⊥ b)", "relative_intensity": 14, "raman_active": true, "kinetic_energy": "Al 86%", "motion": "stretches Al–Sb"}, {"frequency_cm-1": 310, "symmetry": "A′ (⊥ b)", "relative_intensity": 23, "raman_active": true, "kinetic_energy": "Al 83%, Sb 17%", "motion": "stretches Al–Sb"}, {"frequency_cm-1": 312, "symmetry": "A″ (∥ b)", "relative_intensity": 2, "raman_active": true, "kinetic_energy": "Al 86%", "motion": "stretches Al–Sb"}, {"frequency_cm-1": 317, "symmetry": "A″ (∥ b)", "relative_intensity": 96, "raman_active": true, "kinetic_energy": "Al 84%, Sb 16%", "motion": "stretches Al–Sb"}, {"frequency_cm-1": 317, "symmetry": "A′ (⊥ b)", "relative_intensity": 100, "raman_active": true, "kinetic_energy": "Al 84%, Sb 16%", "motion": "stretches Al–Sb"}, {"frequency_cm-1": 319, "symmetry": "A′ (⊥ b)", "relative_intensity": 63, "raman_active": true, "kinetic_energy": "Al 87%", "motion": "stretches Al–Sb"}, {"frequency_cm-1": 324, "symmetry": "A″ (∥ b)", "relative_intensity": 0, "raman_active": true, "kinetic_energy": "Al 95%", "motion": "stretches Al–Sb"}]}, "ground_state": {"method": "r²SCAN+rVV10", "program": "dft", "energy_above_hull_meV_per_atom": 3, "magnetic_order": "none"}, "notes_on_the_results": {"notes": ["The second strongest line, at 317 cm⁻¹, is 96% as strong as the strongest, so a small error could make them change places.", "The Born charges, as means over directions and each element's atoms, are 1.91 for Ga, 1.75 for Al and −1.80 for Sb."]}, "run_times": {"this_property": ["r²SCAN+rVV10 finite-difference Γ-point phonons with their ground state (12 atoms, 4×4×4 k-mesh): 3.4 min on 16 vCPUs (AMD EPYC).", "r²SCAN DFPT permittivity and Born charges with their ground state (12 atoms, 4×4×4 k-mesh, 6×6×6 k-mesh for the density and further k-points of its own for the field's response): 4.2 min on 16 vCPUs (AMD EPYC).", "Together these used 2.0 vCPU-hours."]}}